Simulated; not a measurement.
{"property": "capture of carriers at a defect's level", "host": "bixbyite In₂O₃", "formula": "In2O3", "space_group": "Ia-3", "defect": "Ga on a site of In next to Ti on a site of In", "symbol": "Ga_In–Ti_In", "level": "(+2/+1)", "lies_on": "site 2 of In's 2 kinds (6 O at a mean 2.19 Å in the crystal) and site 2 of In's 2 kinds (6 O at a mean 2.19 Å in the crystal)", "series": ["Capture at the levels of Ga_In–Ti_In in bixbyite In₂O₃", "Capture at the (+2/+1) level of Ga_In in bixbyite In₂O₃, alone and with a neighbouring defect", "Capture at the (+2/+1) level of Ti_In in bixbyite In₂O₃, alone and with a neighbouring defect"], "method": "Every value is calculated by DFT, and not measured, in our plane-wave PAW DFT code. Each is under its method's name: the screened hybrid HSE06; DD-r²SCAN, which is r²SCAN with a share of 1/ε∞ = 0.232 of unscreened exact exchange; the middle-range hybrid HISS; or plain r²SCAN, whose gap is too narrow. The cell has 160 sites, on r²SCAN's lattice, with one mean-value k-point and smooth cutoffs centred on 510 eV (HSE06 and HISS) and 540 eV (DD-r²SCAN and r²SCAN). Each charge's start came from a search of many sites, shapes and spins in r²SCAN and HSE06, on an earlier build. HSE06 relaxed those starts. To find two states that a downhill path joins, one charge's structure is then given the other charge and relaxed. Each method relaxed both states at those spins, and followed each along the line through the minima, with closed shells kept unpolarised. Lower electronic states were searched for at both minima's structures, and not at the other points. The points take a looser SCF tolerance than the default, which moved a test's energy by under 0.2 meV. Where the carrier leaves its orbital on the defect, the difference of the two curves is extended as a straight line. Levels have Kumagai and Oba's correction (Phys. Rev. B 89, 195205), and count from that method's own band edges. The ions beyond the cell are added, as a second vibration that a point charge displaces, to the relaxation energies, Huang–Rhys factors, light, barriers and cross-sections. Cross-sections follow Alkauskas, Yan and Van de Walle (Phys. Rev. B 90, 075202), on each method's anharmonic curves. All take HSE06's electron–phonon coupling with the bands within 26 meV of the edge, uncorrected for the cell's charge, and a point charge's Sommerfeld factor at HSE06's harmonic mean mass. That analysis is by our own code. There is no spin–orbit coupling, dispersion term, vibrational entropy or narrowing of the gap by vibrations.", "lab_check": {"result": "This kind missed most of the marks that were set before it was compared with measurements. Only its levels passed. The figures are HSE06's, mostly for Si, Ge and GaN, and no gate oxide or silicon nitride was checked.", "levels": "Passed in HSE06 and DD-r²SCAN, and missed in the other two. 55 of 57 were found, and missed by 0.13 eV on average (10% of the gap), and by up to 0.67. DD-r²SCAN's missed by 0.13, HISS's by 0.18 and r²SCAN's by 0.28. Differences within a host missed by 0.14 eV, which is 90% of their mean size, though those over 0.2 eV had the right sign in 93% of pairs. The only three in oxides (Ga₂O₃ and ZnO) were all about 0.4 eV too shallow (34 to 71% of their depth). HSE06's gaps of GaN and AlN are 8% too narrow, and the other hybrids' 5 to 16% too wide. Oxides' gaps may be further off.", "relaxation_energies": "Missed. 20 were too large by 0.17 eV on average (53% of the measured mean), as an offset and not a factor, and the other hybrids' were larger still. In GaN about 0.07 eV of that comes from how the measured ones are defined. Changes within a host were good to 28%, and those over 0.1 eV had the right sign in 96% of pairs. Ten phonon energies were 37% too low, largely as they leave out the ions beyond the cell.", "light": "Missed. All 16 energies were too low, by 0.45 eV on average (17%; DD-r²SCAN's missed by 12% and HISS's by 11%) and by up to 1.3 in ZnO, though changes over 0.2 eV within a host all had the right sign. Ten widths in GaN were within 11% on average, but their order was unreliable.", "cross_sections": "Missed badly. 30 of 44 got a value. The 16 that release under three times their relaxation energy were off by a median factor of 10, and by up to 10⁵. The other 14 were off by a median factor of about 6,000, and by up to 10¹⁰ or more, nearly all too low, as were all 7 at attractive centres.", "barriers": "Missed. The cross-sections' own had a value for only 11, which missed by 0.02 eV on average, or as much as their size. Of the 16 classical barriers on the curves, 8 were under 0.1 eV, and the rest were 0.12 to 2.3 eV. So a high barrier or a small cross-section here doesn't show that the real capture is slow."}, "known_error": "A random sample, of 69 levels of 25 defects, was repeated in HSE06 in a cell about twice as large, at one k-point. In gaps over 2 eV the levels moved by 0.3% of the gap on average, the relaxation energies by 1.5% of their mean and the barriers by 5% of theirs. In narrower gaps those were 1.3%, 7% and 27%, the last mostly in a few cases. Cross-sections typically moved under twofold, but at worst by over 10⁵ (in Ge). By the later, fuller set of those repeats, about one in nine distances between the minima, and one in seven Huang–Rhys factors, moved by 10% or more. Searching 26 crossings in all coordinates changed their barriers by about 20% of their mean, and lowered 5 by over 0.1 eV. In a small cell, VASP's HSE06 repeated 172 sums of the two relaxation energies to 0.3% of their mean in the wider gaps, and to 0.5% in the narrower. In one more it ended in another electronic state, and was 55% higher. A barrier that rests on an extended curve is rough. Searching 61 defects again, with three times the random moves, found a lower state at 7 of their 183 stable charges (4%).", "definitions": "Q is the mass-weighted distance along the straight line from the higher charge's minimum (x = 0) to the lower's (x = 1). A charge's relaxation energy is its energy at the other's structure above its own minimum. Its phonon energy is from the cell's curvature along Q about that minimum, and its Huang–Rhys factor counts the phonons in its relaxation. A barrier on the curves is the least classical energy at which the two states meet, with the carrier at its band's edge. Tunnelling or a crossing off the line can make a real activation energy far lower, and a repulsive centre's field adds to it. Marcus's is (released − λ)²/4λ, for the mean relaxation energy λ, where the two are within twofold. A capture is inverted if it releases more than the final charge's relaxation energy. Light's energies are vertical ones, between the level and that band's edge. They're given where they lie in the gap and both charges keep the carrier on the defect, and don't show that it glows. A width is at half height, for a Gaussian. It takes one vibration along the line for all those in the cell, and so is narrower than they would give wherever soft and stiff ones both take part. A cross-section is for direct capture by many phonons alone, into one final structure, and is the coefficient over √(3kT/m), with the density-of-states mass. It leaves out capture through excited or hydrogen-like states, other vibrations, Auger capture and light, so a real one can be far larger. The carrier is taken to be in its band, though many oxides trap holes by themselves. A host's atom between the sites, with an empty site beside it, has sometimes just swung aside by about 1 Å, with its bonds whole. A small v is a vacancy.", "notes_with_values_in_HSE06_unless_they_name_another_method": ["In this host HSE06 traps a hole with no defect, about 0.12 eV from its band's edge. So a defect binds one only by as much as its level is deeper than that.", "Some of these results are doubtful; see the notes after them."], "band_gap_eV": {"HSE06": 2.6, "DD-r²SCAN": 3.52, "HISS": 3.55, "r²SCAN": 1.67}, "level_above_valence_band_eV": {"HSE06": 0.39, "DD-r²SCAN": 0.87, "HISS": 0.81, "r²SCAN": -0.24}, "distance_between_the_minima_u½Å": {"HSE06": 2.67, "DD-r²SCAN": 2.72, "HISS": 2.82, "r²SCAN": 2.43}, "longest_move_of_an_atom_Å": {"HSE06": 0.25, "DD-r²SCAN": 0.2, "HISS": 0.21, "r²SCAN": 0.24}, "part_of_each_relaxation_energy_from_ions_beyond_the_cell_eV": 0.22, "states": [{"charge": 2, "net_spin_μB": 1, "structure_in_HSE06": "One Ga lies on a 6-fold site of In, with 5 O at 1.89 to 2.08 Å. One Ti lies on a 6-fold site of In, with 6 O at 1.92 to 2.08 Å. Those two atoms are 3.53 Å apart.", "relaxation_is_a_rough_one_from_an_extended_curve_in": "HSE06, DD-r²SCAN and r²SCAN", "relaxation_energy_eV": {"HSE06": 1.09, "DD-r²SCAN": 1.25, "HISS": 1.33, "r²SCAN": 1.05}, "phonon_energy_meV": {"HSE06": 37, "DD-r²SCAN": 37, "HISS": 37, "r²SCAN": 32}, "Huang_Rhys_factor": {"HSE06": 26.0, "DD-r²SCAN": 31.0, "HISS": 33.0, "r²SCAN": 29.0}}, {"charge": 1, "net_spin_μB": 0, "structure_in_HSE06": "One Ga lies on a 6-fold site of In, with 5 O at 1.93 to 2.11 Å. One Ti lies on a 6-fold site of In, with 6 O at 1.84 to 2.24 Å. Those two atoms are 3.43 Å apart.", "relaxation_energy_eV": {"HSE06": 1.54, "DD-r²SCAN": 1.44, "HISS": 1.5, "r²SCAN": 1.23}, "phonon_energy_meV": {"HSE06": 38, "DD-r²SCAN": 37, "HISS": 37, "r²SCAN": 37}, "Huang_Rhys_factor": {"HSE06": 38.0, "DD-r²SCAN": 36.0, "HISS": 37.0, "r²SCAN": 31.0}}], "electron_capture": {"reaction": "Ga_In–Ti_In(+2) + e⁻ → Ga_In–Ti_In(+1)", "centre": "attractive", "energy_released_eV": {"HSE06": 2.21, "DD-r²SCAN": 2.65, "HISS": 2.74, "r²SCAN": 1.91}, "barrier_on_the_curves_eV": {"HSE06": 0.06, "r²SCAN": 0.07}, "Marcus's_barrier_eV": {"HSE06": 0.15, "DD-r²SCAN": 0.32, "HISS": 0.31, "r²SCAN": 0.13}, "emitted_light_eV": {"HSE06": 0.67, "DD-r²SCAN": 1.21, "HISS": 1.24, "r²SCAN": 0.68}, "its_width_at_0_K_eV": {"DD-r²SCAN": 0.58, "HISS": 0.58}, "doubts_on_the_cross_section": "The coupling along the line is very weak, as it is where symmetry forbids it, so other vibrations, or a band just past the edge, may carry the capture. An attractive centre often captures much faster through its hydrogen-like states.", "direct_multiphonon_cross_section_at_300_K_cm²": {"HSE06": 5.6e-18, "DD-r²SCAN": 1.1e-19, "HISS": 7.3e-20, "r²SCAN": 5.6e-18}, "its_range_among_the_hybrids_in_decades": 1.9, "in_HSE06": {"coupling_eV_per_u½Å": 0.0032, "coupling_taken_at": "Ga_In–Ti_In(+2)", "Sommerfeld_factor_at_300_K": 14.0, "coefficient_at_300_K_cm³_per_s": 1.4e-10, "cross_section_cm²": {"150 K": 6.2e-18, "450 K": 5.6e-18}, "its_activation_energy_near_300_K_eV": 0.0}}, "hole_capture": {"reaction": "Ga_In–Ti_In(+1) + h⁺ → Ga_In–Ti_In(+2)", "centre": "repulsive", "energy_released_eV": {"HSE06": 0.39, "DD-r²SCAN": 0.87, "HISS": 0.81, "r²SCAN": -0.24}, "barrier_rests_on_an_extended_curve_in": "DD-r²SCAN, HISS and r²SCAN", "barrier_on_the_curves_eV": {"DD-r²SCAN": 0.03, "HISS": 0.07}, "Marcus's_barrier_eV": {"HSE06": 0.16, "DD-r²SCAN": 0.04, "HISS": 0.07, "r²SCAN": 0.42}, "absorbed_light_that_frees_the_carrier_eV": {"HSE06": 1.93, "DD-r²SCAN": 2.31, "HISS": 2.3, "r²SCAN": 0.99}, "doubts_on_the_cross_section": "A point charge overstates the repulsion of so heavy or weakly screened a carrier.", "direct_multiphonon_cross_section_at_300_K_cm²": {"HSE06": 2e-23, "DD-r²SCAN": 1.4e-21, "HISS": 3.7e-22, "r²SCAN": "under 1e-24"}, "its_range_among_the_hybrids_in_decades": 1.8, "in_HSE06": {"coupling_eV_per_u½Å": 0.0062, "coupling_taken_at": "Ga_In–Ti_In(+2)", "Sommerfeld_factor_at_300_K": 3.1e-06, "coefficient_at_300_K_cm³_per_s": 1e-16, "cross_section_cm²": {"150 K": "under 1e-24", "450 K": 4.2e-22}, "its_activation_energy_near_300_K_eV": 0.22}}, "agreement_between_methods": {"the_level_lies": {"in the gap's lower half": "HSE06, DD-r²SCAN and HISS", "outside the gap": "r²SCAN"}, "the_lower_barrier_on_the_curves_is": {"the electron's": "HSE06 and r²SCAN", "the hole's": "DD-r²SCAN and HISS"}, "the_electron's_capture_is": {"inverted": "HSE06, DD-r²SCAN, HISS and r²SCAN"}, "the_hole's_capture_is": {"not inverted": "HSE06, DD-r²SCAN, HISS and r²SCAN"}, "range_of_λ_among_the_hybrids_as_percent_of_its_mean": 7}, "atoms_in_HSE06": {"orbital_that_takes_the_carrier": "By Löwdin's projections at x = 0.5 and one k-point, which can make like atoms differ, it has 48% on O2 (mostly p), 28% on O3 (mostly p) and 6% on O8 (mostly p), and 2% on the half of the atoms that is furthest from the defect.", "bonds_and_near_distances_that_change_most_Å_from_+2_to_+1": ["O2–O3 2.18 → 2.61", "In3–O3 2.497 → 2.253", "O9–Ti1 2.069 → 2.241", "O8–Ti1 2.077 → 2.226", "O2–In4 2.330 → 2.222", "In1–O8 2.317 → 2.222", "O8–In2 2.261 → 2.175"], "columns": "atom | place at x = 0, in Å from the defect's middle | move to x = 1, in Å | moments at x = 0 and 1, in μB | Bader charges likewise", "nearest_atoms": ["Ga1 | 1.15 1.33 0.16 | -0.03 -0.05 0.01 | 0.00 0.00 | 1.98 1.99", "Ti1 | -1.15 -1.33 -0.16 | 0.02 0.03 0.17 | -0.03 0.00 | 2.41 2.41", "O1 | 2.54 2.15 -0.82 | -0.01 0.00 0.00 | 0.00 0.00 | -1.33 -1.33", "O2 | -0.49 -0.59 1.48 | 0.13 0.20 -0.07 | 0.58 0.00 | -0.93 -1.26", "O3 | -1.93 -2.22 1.37 | -0.12 -0.16 -0.04 | 0.35 0.00 | -1.09 -1.29", "O4 | 0.07 -2.73 -0.78 | 0.00 0.04 0.07 | 0.00 0.00 | -1.29 -1.30", "O5 | -2.35 0.09 -0.77 | 0.01 -0.02 0.06 | 0.00 0.00 | -1.29 -1.30", "O6 | 2.35 0.27 1.30 | 0.06 0.02 -0.01 | 0.01 0.00 | -1.31 -1.31", "O7 | 0.34 2.34 1.67 | 0.02 0.06 0.01 | 0.01 0.00 | -1.31 -1.31", "O8 | 0.31 -0.10 -0.99 | 0.04 0.04 -0.12 | 0.03 0.00 | -1.31 -1.33", "O9 | -2.51 -2.48 -1.22 | -0.01 -0.01 -0.07 | 0.01 0.00 | -1.30 -1.32", "O10 | -0.12 2.58 -0.93 | -0.01 0.01 0.01 | 0.00 0.00 | -1.31 -1.31", "In1 | -1.12 1.21 -2.26 | 0.02 -0.03 0.01 | 0.00 0.00 | 1.97 1.97", "In2 | 1.39 -1.64 -2.25 | -0.01 0.02 0.01 | 0.00 0.00 | 1.97 1.97", "In3 | -3.36 -3.90 0.21 | 0.03 0.04 0.01 | 0.01 0.00 | 1.96 1.98", "In4 | -1.17 1.21 2.79 | 0.02 -0.02 -0.04 | 0.00 0.00 | 1.98 1.98"]}, "curves_in_HSE06": {"columns": "x | Q in u½Å | the cell's energy in eV above its own minimum, of Ga_In–Ti_In(+2) | of Ga_In–Ti_In(+1). Brackets mark a point that the curve leaves out, as one charge's electrons are changing their state there or before it, and a dash one that wasn't obtained.", "points": ["-1.27 | -3.38 | (2.253) | –", "-0.97 | -2.59 | 1.428 | (4.400)", "-0.67 | -1.79 | 0.630 | (3.600)", "-0.36 | -0.97 | 0.171 | 2.497", "0.00 | 0.00 | 0.000 | 1.320", "0.25 | 0.67 | 0.068 | 0.730", "0.50 | 1.33 | 0.253 | 0.319", "0.75 | 2.00 | 0.512 | 0.079", "1.00 | 2.67 | (0.704) | 0.000", "1.33 | 3.56 | (0.826) | 0.136", "1.70 | 4.53 | (1.267) | 0.600", "2.07 | 5.51 | (2.049) | 1.407", "2.44 | 6.52 | (3.232) | 2.618"]}, "host_crystal": {"primitive_cell_Å": ["5.0785 5.0785 5.0785", "5.0785 -5.0785 -5.0785", "-5.0785 5.0785 -5.0785"], "supercell_matrix": [[-1, 1, 0], [-1, -1, -2], [-1, -2, -1]], "nearest_image_Å": 14.4, "means_over_directions_in_r²SCAN": {"optical_permittivity": 4.31, "static_permittivity": 10.5, "mean_longitudinal_optical_phonon_meV": 70}, "masses_of_one_band_and_valley_in_HSE06": {"electron": {"density_of_states": 0.22, "harmonic_mean": 0.22}, "hole": {"density_of_states": 5.0, "harmonic_mean": 4.4}}}, "notes_on_the_results": {"notes_with_values_in_HSE06_unless_they_name_another_method": ["The search for starts, in HSE06 or r²SCAN, met a state a little under its own lowest Ga_In–Ti_In(+2), at this charge or another, in which the host had rearranged further or another defect had formed. That state wasn't taken as a start.", "In HISS the carrier changes its orbital on the defect between the minima. The curves keep to one orbital, so barriers beyond that change are less sure.", "In r²SCAN the level lies outside the gap, so one of the two charges would give up its carrier to a band.", "With no defect, this host traps two holes in HSE06 as an O–O bond, and this level is little deeper than that, if at all. "]}, "run_times": ["HSE06 relaxation and search for lower electronic states in our DFT code, 3 runs (160 atoms): 23 to 40 s each on one H100.", "HSE06 in our DFT code: both charges' relaxations, the points of both curves, and the searches for lower electronic states (160 atoms): 309 s on one H100.", "HSE06 relaxation of the perfect supercell, and band edges in the primitive cell, in our DFT code (160 atoms): 18 s on one H200.", "HSE06 electron–phonon couplings with the band edges in our DFT code (160 atoms): 191 s on one H100.", "DD-r²SCAN in our DFT code: both charges' relaxations, the points of both curves, and the searches for lower electronic states (160 atoms): 284 s on one H100.", "DD-r²SCAN relaxation of the perfect supercell, and band edges in the primitive cell, in our DFT code (160 atoms): 17 s on one H100.", "HISS in our DFT code: both charges' relaxations, the points of both curves, and the searches for lower electronic states (160 atoms): 354 s on one H100.", "HISS relaxation of the perfect supercell, and band edges in the primitive cell, in our DFT code (160 atoms): 38 s on one H200.", "r²SCAN in our DFT code: both charges' relaxations, the points of both curves, and the searches for lower electronic states (160 atoms): 1,002 s on 32 vCPUs (Intel Xeon 6975P-C).", "r²SCAN relaxation of the perfect supercell, and band edges in the primitive cell, in our DFT code (160 atoms): 28 s on 32 vCPUs (AMD EPYC)."]}